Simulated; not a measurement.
{"formula": "C6H6FeN3O2S", "space_group": "P-1", "property": "relaxed structure and formation energy", "method": {"name": "r²SCAN+rVV10", "program": "dft", "known_error": "On molecular and organic crystals with hydrogen in our tests, none with a Hubbard U, it put 14 formation energies 0.1 eV per atom below their measured enthalpies, and made volumes 5% too small, on average. Its competing phases and elements may have used any of our builds. Put on one zero, their energies agreed within 0.13 meV per atom in nine of ten, but about one magnetic run in fifty ended in another state."}, "notes": ["DFT took every step of the relaxation. No distortion of lower symmetry was looked for, except any that an order of spins or orbitals brings, so the crystal may be unstable against one.", "The hull is built from a list of measured and predicted phases of these elements, in the same method. Most of those were relaxed by a learned potential and then loosely by DFT, which in a few left the potential's cell as it was.", "In our tests the cohesive energies of 22 transition metals missed by 0.4 eV per atom on average, and a compound carries its elements' errors in proportion.", "The formation energy leaves out zero-point energy, which matters with so much hydrogen.", "The cohesive energy is relative to free atoms, and not to free molecules.", "An organic compound can lie far above the hull and still keep, since its bonds change only over high barriers.", "The groups are judged by their atoms' distances, and leave out bonds to metals.", "A label such as C1 counts that element's sites, in the structure's order.", "Our list of phases has no other structure of this formula, so none was compared."], "caution": "Some of these results are doubtful; see the notes after them.", "values": {"formation_energy_eV_per_atom": -0.09, "energy_above_hull_meV_per_atom": 400, "cohesive_energy_eV_per_atom": 4.74, "band_gap_eV": 1.67, "gap_is_direct": false, "least_direct_gap_eV": 1.72, "density_g_per_cm3": 1.94, "volume_Å3_per_atom": 10.84, "magnetic_order": "none", "covalent_groups_of_non_metals_per_formula_unit": {"C6H6NS": 1, "NO": 2}, "dimensions_of_bonding": 0, "is_polar": false, "nearest_neighbours_Å": {"C–H": 1.08, "O–N": 1.16, "C–N": 1.33, "Fe–N": 1.63, "C–S": 1.81}, "neighbours": {"Fe": "2 N at 1.63 Å (117° apart), 2 S at 2.20 Å and 1 Fe at 2.60 Å [FeN₂S₂ tetrahedron, angles 105 to 117°]", "C1": "1 N at 1.33 Å, 1 C at 1.39 Å (N–C–C 124°) and 1 S at 1.81 Å", "C2": "3 H at 1.09 Å and 1 C at 1.49 Å", "C3": "1 N at 1.34 Å and 2 C at 1.40 and 1.49 Å", "C4, C5 and C6": "1 H at 1.08 to 1.09 Å and 2 C at 1.39 to 1.40 Å (C–C–C 117 to 119°)", "O1 and O2": "1 N at 1.16 to 1.17 Å", "N1 and N3": "1 O at 1.16 to 1.17 Å and 1 Fe at 1.63 Å (O–N–Fe 168 to 170°)", "N2": "2 C at 1.33 and 1.34 Å (118° apart)", "H1, H2, H3, H4, H5 and H6": "1 C at 1.08 to 1.09 Å", "S": "1 C at 1.81 Å and 2 Fe at 2.20 Å"}, "lowest_mixture_of_other_formulas": [{"formula": "NH4CH2O2N", "space_group": "Ibam", "share_of_atoms": 0.362, "formation_energy_eV_per_atom": -0.731, "structure_is_from": "the Materials Project"}, {"formula": "C", "share_of_atoms": 0.241}, {"formula": "C3H6N6", "space_group": "P2_1/c", "share_of_atoms": 0.208, "formation_energy_eV_per_atom": -0.23}, {"formula": "NH4FeS2", "space_group": "C2/m", "share_of_atoms": 0.07, "formation_energy_eV_per_atom": -0.474, "structure_is_from": "our own calculations"}, {"formula": "Fe2O3", "space_group": "R-3c", "share_of_atoms": 0.066, "formation_energy_eV_per_atom": -1.735, "structure_is_from": "the Materials Project"}, {"formula": "FeS2", "space_group": "Pnnm", "share_of_atoms": 0.053, "formation_energy_eV_per_atom": -0.57, "structure_is_from": "the Materials Project"}], "energy_above_that_mixture_meV_per_atom": 400}, "measured": ["The calculation began from the structure of COD 7000409 (Wang et al., Dalton Transactions, 2009, doi:10.1039/b810230a).", "Measured: volume 11.46 Å³/atom (273 K, diffraction)."], "structure": {"cell": {"a": 6.343, "b": 6.827, "c": 10.463, "alpha": 73.65, "beta": 86.89, "gamma": 71.43}, "sites": [["Fe", "2i", 0.1132, 0.4719, 0.3957], ["C", "2i", 0.2749, 0.0766, 0.6834], ["C", "2i", 0.2769, 0.7486, 0.0254], ["C", "2i", 0.3581, 0.8618, 0.8983], ["C", "2i", 0.3509, 0.0423, 0.2356], ["C", "2i", 0.4189, 0.1478, 0.1152], ["C", "2i", 0.4936, 0.0728, 0.6598], ["O", "2i", 0.0925, 0.503, 0.8391], ["O", "2i", 0.4387, 0.5811, 0.65], ["N", "2i", 0.0221, 0.5177, 0.7354], ["N", "2i", 0.2074, 0.9738, 0.7975], ["N", "2i", 0.3775, 0.4442, 0.3817], ["H", "2i", 0.1964, 0.6397, 0.0065], ["H", "2i", 0.1783, 0.0472, 0.2475], ["H", "2i", 0.1524, 0.863, 0.0681], ["H", "2i", 0.3013, 0.2368, 0.0317], ["H", "2i", 0.4135, 0.6571, 0.0988], ["H", "2i", 0.4576, 0.8444, 0.4351], ["S", "2i", 0.0491, 0.2188, 0.5605]], "relaxed_in": "r²SCAN+rVV10", "before_relaxation": {"source": "a measured one from the Crystallography Open Database", "space_group": "P-1", "cell": {"a": 6.386, "b": 7.09, "c": 10.604, "alpha": 73.93, "beta": 87.18, "gamma": 70.94}, "sites": [["Fe", "2i", 0.1178, 0.4746, 0.3928], ["C", "2i", 0.2705, 0.08, 0.6794], ["C", "2i", 0.2734, 0.7568, 0.0151], ["C", "2i", 0.3552, 0.8673, 0.8909], ["C", "2i", 0.3567, 0.0398, 0.2388], ["C", "2i", 0.4235, 0.1439, 0.1219], ["C", "2i", 0.4875, 0.0755, 0.6583], ["O", "2i", 0.0894, 0.4906, 0.8465], ["O", "2i", 0.4311, 0.5809, 0.6553], ["N", "2i", 0.0219, 0.5058, 0.7424], ["N", "2i", 0.2016, 0.9806, 0.7904], ["N", "2i", 0.3874, 0.4432, 0.3778], ["H", "2i", 0.1171, 0.7836, 0.0045], ["H", "2i", 0.2091, 0.0467, 0.2485], ["H", "2i", 0.3011, 0.806, 0.0863], ["H", "2i", 0.321, 0.2212, 0.0522], ["H", "2i", 0.3498, 0.6102, 0.034], ["H", "2i", 0.4726, 0.8532, 0.4216], ["S", "2i", 0.0467, 0.2216, 0.5559]]}}, "notes_on_the_results": {"notes": ["Its volume ends 5% smaller than in the measured structure from which it began. The calculation leaves out thermal and zero-point expansion.", "The strongest bonds, judged by their lengths, form separate Fe₂C₁₂O₄N₆H₁₂S₂ groups, and the shortest contact between those is H–H at 2.40 Å. Between atoms other than H it is O–N at 2.87 Å.", "Started from a learned potential's guess instead, DFT ends with 6 of the 38 atoms over 0.15 Å from the places that are given, by up to 1.78 Å for H, and with other spins. That is 41 meV lower for all 38 atoms together, though on another k-mesh.", "The formation energy is relative to ferromagnetic bcc Fe, graphite, O₂ molecules, N₂ molecules, H₂ molecules and orthorhombic S₈.", "The FeS₂ in the mixture lies 7 meV per atom below its usual form, which is in space group Pa-3 (COD 7700358).", "No moments survive from a start with parallel spins.", "The band gap is indirect, from the zone-boundary point k = (0.5, 0, −0.5) to Γ. The least direct gap lies at the zone-boundary point k = (0.5, 0, −0.5). Here k is in the reciprocal axes of the conventional cell.", "In our tests on crystals of molecules, so narrow a gap in r²SCAN+rVV10 was typically 40 to 50% narrower than HSE06's."]}, "run_times": {"relaxation_and_ground_state": ["The learned potential PET-OMat, first guess at the structure, which DFT may not use (38 atoms): 44 s on 4 vCPUs (AMD EPYC).", "r²SCAN+rVV10 single point, 38 runs: from 6 s (38 atoms, 24 k-points, light settings) to 63 s (76 atoms, 60 k-points, spin-polarised, light settings) on 16 vCPUs (AMD EPYC), summing to 14 min.", "r²SCAN+rVV10 relaxation, 14 runs: from 11 s (38 atoms, 24 k-points, 2 steps) to 1.8 min (76 atoms, 12 k-points, spin-polarised, 27 steps) on 16 vCPUs (AMD EPYC), summing to 10 min.", "r²SCAN+rVV10 single point with band energies, 2 runs (38 atoms, 24 k-points): 7 s (bands at 15 k-points) and 21 s (bands at 102 k-points) on 16 vCPUs (AMD EPYC).", "Together these used 6.7 vCPU-hours."]}}